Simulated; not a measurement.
{"formula": "V2O5", "space_group": "Pmmn", "property": "point defect", "of": {"defect": "S on O's site", "site": ["O", "4e", 0.25, 0.1032, 0.4852]}, "method": {"name": "DD-RSH-CAM supercell at one k-point, with the atoms held where r²SCAN+rVV10 left them after a search in PBEsol, and corrected for its size", "program": "VASP 6.6.1, with our DFT code for the band gap and the permittivities, and pydefect 0.10.1 for the correction", "known_error": "This sort of defect wasn't checked systematically, but donors' levels deeper than 0.1 eV were 0.4 eV from measured ones on average, and anion vacancies' 0.2 eV."}, "notes": ["Charges from +4 to −2 were calculated, in a supercell of 112 atoms whose images lie 11.0 Å apart. There, at one mean-value k-point, away from Γ, VASP relaxed 26 defect structures with PBEsol, and then, with r²SCAN+rVV10, the best at each charge that the defect held. A relaxation stops, often at its first step in the second functional, once it is predicted to gain under 4 meV more in the first or 8 meV in the second, and that gain is counted. One that runs out of steps may have up to 50 meV left. The size correction (after Kumagai and Oba) uses a static permittivity of 5 to 27 by axis. Of three sites it is on the one that is lowest at a charge of 0, by 0.49 and 0.70 eV in PBEsol. Its other charges were started only there, and on another site its levels may differ.", "VASP then ran DD-RSH-CAM on six of the defect's structures and on the perfect cell, with the atoms held. Those are the states that were stable in r²SCAN or might become so, and the hybrid hasn't tested any other charge. The valence-band top is the perfect cell's highest level, moved by r²SCAN's step from its k-point to the true top, and the gap of 4.5 eV is DD-RSH-CAM's by our DFT code. DD-RSH-CAM's share of exact exchange falls from 100% at short range to 19% at long range, which is the inverse of the crystal's electronic permittivity, and is half way between at 0.4 Å. Where a band edge is made of d levels whose shell isn't full, DD-RSH-CAM's gap can be far too wide: by 1 to 3 eV in the monoxides from MnO to NiO (Liu et al., 2020, J. Phys.: Condens. Matter 32, 015502). In our tests it is 0.7 eV too wide in TiO₂, whose shell is empty, and in LiCoO₂, whose cobalt has no moment, it is 6.5 eV where HSE06 gives 4.2.", "The remaining notes are on the crystal's structure and ground state.", "A real form can lie above another if it is made at high pressure or temperature. DFT can also misrank two forms, as r²SCAN puts rutile above anatase, and hcp Co above bcc.", "In our tests on thirteen oxides of pentavalent V, the gap in r²SCAN was from 13% narrower than the measured one to 30% wider, and more often wider."], "caution": "Some of these results are doubtful; see the notes after them.", "values": {"host_band_gap_eV": 4.48, "stable_charges": [4, 0], "further_charges_may_be_stable": true, "transition_levels": [{"charges": "+4/0", "above_valence_band_eV": 2.99, "below_conduction_band_eV": 1.49}]}, "structure": {"origin_choice": 2, "cell": {"a": 3.535, "b": 11.564, "c": 4.222}, "sites": [["V", "4e", 0.25, 0.1018, 0.1118], ["O", "2a", 0.25, 0.25, 1.0064], ["O", "4e", 0.25, 0.1032, 0.4852], ["O", "4e", 0.25, 0.5687, 0.9962]], "relaxed_in": "r²SCAN+rVV10", "starting_structure": "a measured one from the Crystallography Open Database"}, "ground_state": {"method": "r²SCAN+rVV10", "program": "our DFT code", "energy_above_hull_meV_per_atom": 13, "magnetic_order": "none"}, "notes_on_the_results": {"notes": ["As the Fermi level rises through the gap, the defect's charge goes from +4 to 0. (+4/0) lies 2.99 eV above the valence-band top and 1.49 eV below the conduction-band bottom. It takes more than one electron at once (negative U), and there the charge +3 lies 0.27 eV higher, +2 lies 0.16 eV higher and +1 lies 0.24 eV higher. No negative state was found to be stable in the gap.", "Counting from the valence-band top, the study from r²SCAN+rVV10's energies, in HSE06's gap of 3.3 eV, has (+4/+2) at 2.17 eV; (+2/0) at 2.33 eV. That puts (+4/+2) 1.09 eV and (+2/0) 0.93 eV below HSE06's conduction-band bottom.", "At a charge of 0, it has 1 V at 2.00 Å, where O had 1 V at 1.58 Å, and lies 0.3 Å off the site. At a charge of +4, it has 2 O at 1.54 to 1.65 Å, where O had 1 V at 1.58 Å (of which 1 V is now 3.58 Å away), and lies 2.0 Å off the site, and one V atom has moved 1.0 Å away from the defect's site.", "At a charge of +1, DD-RSH-CAM leaves a force of 4.4 eV/Å, net of any in the perfect cell, on an atom of a localised state that misses being stable by 0.24 eV, so that state might gain up to some tenths of an eV by relaxing.", "No charge more positive than +4 was calculated, though it may reach one, so a level may be missing. At a charge of +4 it has moved so far that it is really an interstitial beside a vacancy. An electron that might trap itself beside it wasn't sought. Only the nearest neighbours are listed, so longer bonds may be left out.", "The remaining notes are on the crystal's structure and ground state.", "The crystal lies 13 meV per atom above another structure of this formula, one from our own calculations in space group P4/n."]}, "run_times": {"this_property": ["Our DFT code, r²SCAN DFPT permittivity and Born charges with their ground state (14 atoms, 100 k-points, further k-points of its own for the field's response): 11 s on 16 vCPUs (AMD EPYC).", "Our DFT code, RPA@r²SCAN dielectric matrix at one q-point with its ground state (14 atoms, 4 k-points, 720 empty bands, 150 eV screening cutoff): 13 s on 16 vCPUs (AMD EPYC).", "Our DFT code, DD-RSH-CAM single point (14 atoms, 64 k-points): 43 s on 16 vCPUs (AMD EPYC).", "Our DFT code, DD-RSH-CAM's screened stand-in single point with band energies (14 atoms, 64 k-points, bands at 3 k-points): 58 s on 16 vCPUs (AMD EPYC).", "Our DFT code, r²SCAN single point, 2 runs (14 atoms): 7 s (48 k-points) and 10 s (224 k-points) on 4 vCPUs.", "Our DFT code, r²SCAN single point with band energies (14 atoms, 48 k-points, bands at 97 k-points): 6 s on 16 vCPUs (AMD EPYC).", "Our DFT code, r²SCAN single point with band energies, 3 runs (14 atoms): from 6 s (48 k-points, bands at 8 k-points) to 9 s (48 k-points, bands at 31 k-points) on 4 vCPUs (Intel Xeon), summing to 23 s.", "Our DFT code, HSE06 single point with band energies (14 atoms, 64 k-points, bands at 3 k-points): 33 s on 16 vCPUs (AMD EPYC).", "Our DFT code, r²SCAN DFPT Γ-point phonons, permittivity and Born charges with their ground state (14 atoms, 100 k-points, further k-points of its own for the field's response): 23 s on 16 vCPUs (AMD EPYC).", "pydefect, finite-size charge corrections, 36 runs: 2 to 7 s each on 4 vCPUs, summing to 1.9 min.", "Its runs, timed or not, include those on the perfect crystal, and the semilocal search for the defect's structures."]}}